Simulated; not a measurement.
{"formula": "Ti2Pd9Ge", "space_group": "P4/mmm", "property": "optical response and colour of a metal", "method": {"name": "r²SCAN", "program": "dft", "known_error": "In our tests on 21 metals, its reflectance near 633 nm missed the measured one by 4 percentage points in the median, but by 19 to 28 in copper, TiN and AuAl₂, and in an earlier test by 38 in VN."}, "notes": ["The spectrum is that of independent particles, without local fields or spin–orbit coupling. The free electrons' damping isn't calculated, but taken as 0.1 eV. The transitions between bands are smeared by 0.1 eV, and their lifetimes, which would smooth peaks and dips, are left out.", "A reflectance is a flat surface's at normal incidence, and the colour is that of its mirror reflection in daylight. They and ε are means over polarisations. The film is free-standing and has that mean ε, and the sunlight is AM1.5G. The sphere is far smaller than the wavelength, and a value for a range is a mean over photon energy.", "The lowest plasmon is taken as the first energy at which ε₁ rises through zero with an ε₂ under 2, or under 5 if that zero is sharp. The strongest peak of energy loss can lie far higher. Over 8 eV ε₁ often grazes zero, so the plasmon can be many eV wide, and another zero could have counted. Its energy hasn't been tested against measurement."], "values": {"unscreened_plasma_energy_of_free_electrons_eV": 1.93, "least_unscreened_plasma_energy_over_polarisations_eV": 1.47, "polarisation_of_plasmon_and_onset": "across c", "lowest_plasmon_eV": 20.82, "interband_onset_eV": null, "reflectance_percent": {"450 nm": 62, "550 nm": 65, "633 nm": 64, "650 nm": 64}, "permittivity_at_633_nm": {"ε1": 2.5, "ε2": 41}, "interband_ε2": {"0.5 eV": 17, "0.75 eV": 65, "1 eV": 45, "1.25 eV": 45, "1.5 eV": 49, "2 eV": 40, "3 eV": 23, "5 eV": 6.6}, "colour_CIELAB": {"L*": 84, "a*": -1, "b*": 2, "C*": 2}, "sunlight_absorbed_by_an_opaque_piece_percent": 37, "daylight_through_a_10_nm_film_percent": 11, "width_of_hyperbolic_range_eV": 0.0, "absorption_of_a_small_sphere_in_water_um2_per_um3": {"400 to 700 nm": 8.9, "700 to 1350 nm": 2.5}, "mean_interband_ε2_from_800_to_2500_nm": 46}, "structure": {"cell": {"a": 3.893, "c": 11.689}, "sites": [["Ti", "2g", 0, 0, 0.3329], ["Pd", "1c", 0.5, 0.5, 0], ["Pd", "2e", 0, 0.5, 0.5], ["Pd", "2h", 0.5, 0.5, 0.334], ["Pd", "4i", 0, 0.5, 0.1695], ["Ge", "1a", 0, 0, 0]], "relaxed_in": "r²SCAN", "starting_structure": "a guess, made by putting other elements into a known structure and scaling its cell"}, "ground_state": {"method": "r²SCAN", "program": "dft", "energy_above_hull_meV_per_atom": 26, "magnetic_order": "none"}, "notes_on_the_results": {"notes": ["The free electrons' plasma energy is 1.93 eV (2.1 across c and 1.5 along c). The plasmon is given for light polarised across c, where the crystal conducts best. That polarisation's ε₁ first rises through zero at 0.27 eV, but with an ε₂ of 42 that is too damped to count as a plasmon. The lowest zero that is sharp, or has little loss, is the plasmon at 20.82 eV.", "Up to 8 eV, the mean ε₂ of the transitions between bands has a local peak of 65 at 0.8 eV. For light polarised across c, the ε₂ of the transitions between bands is already over 1 at 0.3 eV, the lowest energy that is looked at, so no onset is given. A clear window, in which it stays under 1 just above the plasmon, is looked for only where the plasmon lies under 5 eV.", "The absorption of a small sphere of it in water has no strong, clear peak between 0.5 and 5 eV, but rises to 81 μm² per μm³ by 5 eV. The sphere's plasmon needs ε₁ near −3.5 and a small ε₂."]}, "run_times": {"this_property": ["r²SCAN single point with independent-particle optics (12 atoms, 324 k-points, 162-point k-mesh for the optics, 211 bands, k·p interpolation between the k-points): 3.9 min on 4 vCPUs (Intel Xeon)."]}}